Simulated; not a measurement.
{"formula": "InO(OH)", "space_group": "Pmn2_1", "property": "band gap under pressure", "method": {"name": "r²SCAN, from cells of slightly less and more volume with the shape and atoms relaxed, at 0 K", "program": "dft", "known_error": "In our tests of r²SCAN on nine mostly stiff crystals without moments, the gap's dE/d ln V was on average 1.0 eV from the measured one and its dE/dP 7 meV per GPa, though a soft crystal's error per GPa can be many times that."}, "notes": ["The remaining notes are on the crystal's structure and ground state.", "The gap in r²SCAN is typically 20 to 30% too narrow, by our tests."], "structure": {"cell": {"a": 3.294, "b": 4.604, "c": 5.294}, "sites": [["In", "2a", 0, 0.2261, 0], ["O", "2a", 0, 0.0217, 0.3614], ["O", "2a", 0, 0.4842, 0.6377], ["H", "2a", 0, 0.3065, 0.5227]], "relaxed_in": "r²SCAN", "starting_structure": "a measured one from the Crystallography Open Database"}, "values": {"gap_slope_with_pressure_meV_per_GPa": 51.9, "gap_slope_with_log_volume_eV": -6.83, "least_direct_gap_slope_with_log_volume_eV": -6.83, "hydrostatic_bulk_modulus_GPa": 132}, "ground_state": {"method": "r²SCAN", "program": "dft", "energy_above_hull_meV_per_atom": 0, "band_gap_eV": 2.55, "magnetic_order": "none"}, "notes_on_the_results": {"notes": ["With 2% less and more volume (steps of 0.02 in ln V), and the shape and atoms relaxed, the pressure changes by +2.79 and −2.48 GPa, which is a bulk modulus of 132 GPa. Each 1% of volume changes a by 0.28%, b by 0.42% and c by 0.30%.", "The r²SCAN gap changes by +139 meV when squeezed and by −134 meV when stretched, so dE/d ln V is −6.83 eV and dE/dP is 51.9 meV per GPa.", "The gap stays direct, so the least direct gap has nearly the same slope."]}, "run_times": {"this_property": ["r²SCAN relaxation in a fixed cell, 6 runs (8 atoms, 480 k-points): from 7 s (1 step) to 10 s (5 steps) on 16 vCPUs (AMD EPYC), summing to 50 s.", "r²SCAN single point with band energies, 3 runs (8 atoms, 120 k-points): from 13 s (bands at 68 k-points) to 14 s (bands at 78 k-points) on 4 vCPUs (AMD EPYC), summing to 41 s.", "Together these used 16 vCPU-minutes."]}}